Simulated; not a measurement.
{"formula": "MgZnO2", "space_group": "P3m1", "property": "refractive index and optical absorption", "method": {"name": "r²SCAN by independent particles, moved to HSE06's gap, without excitons, local fields, phonons or spin–orbit coupling", "program": "dft", "known_error": "In our tests on 54 crystals with direct gaps over 1.2 eV, it missed the refractive index measured below the gap by 3% on average, while Abbe numbers were about a quarter too high, and absorption near the edge was often only half the measured."}, "notes": ["The onsets share the error of HSE06's gap. In our tests on 31 oxides and halides of Zn, Cd, Ga, In, Ge, Sn or Sb, HSE06's gap was nearly always narrower than the measured one, by 0.55 eV on average.", "The remaining notes are on the crystal's structure and ground state.", "The gap of an oxide of Zn, Cd, In or tetravalent Sn in r²SCAN is often half the real one."], "caution": "The crystal's structure or ground state is in some doubt; see the notes after the results.", "structure": {"cell": {"a": 3.092, "c": 5.162}, "sites": [["Mg", "1a", 0, 0, 0], ["Zn", "1b", "1/3", "2/3", 0.4734], ["O", "1b", "1/3", "2/3", 0.834], ["O", "1c", "2/3", "1/3", 0.2823]], "relaxed_in": "r²SCAN", "starting_structure": "a calculated one from the Alexandria database"}, "values": {"refractive_index_at_long_wavelengths": 1.84, "electronic_permittivity": 3.39, "refractive_index_at_589_nm": 1.88, "refractive_index_at_589_nm_by_polarisation": {"across c": 1.86, "along c": 1.92}, "birefringence_at_long_wavelengths": 0.05, "birefringence_at_589_nm": 0.055, "abbe_number": 26, "onset_of_direct_absorption_at_1_per_μm_eV": 3.61, "onset_above_band_gap_eV": 0.02, "onset_of_direct_absorption_at_10_per_μm_eV": 4.32, "direct_absorption_at_589_nm_per_μm": 0, "efficiency_of_an_ideal_solar_cell_0.5_μm_thick_by_direct_absorption_percent": 0.8}, "ground_state": {"method": "r²SCAN", "program": "dft", "energy_above_hull_meV_per_atom": 89, "magnetic_order": "none"}, "notes_on_the_results": {"notes": ["Every transition is moved up by 1.10 eV, which makes the least direct gap 3.59 eV, as in HSE06. That is also its band gap.", "The transition across r²SCAN's least direct gap, at Γ, is allowed: its Kane energy 2|p|²/m is 3.79 eV, as a mean over polarisations (5.7 across c and 0.00 along c). That is summed over the 2 transitions within about 0.03 eV of the lowest.", "Some polarisation reaches 1 per μm at 3.59 eV, and at 3.74 eV all of them do, a spread of 0.15 eV. By axis, it is first reached at 3.59 eV across c and 3.74 eV along c.", "The remaining notes are on the crystal's structure and ground state.", "Another structure of this formula, one from the Materials Project in space group R-3m, lies 39 meV per atom below the crystal."]}, "run_times": {"this_property": ["HSE06 single point with band energies (4 atoms, 243 k-points, bands at 2 k-points): 11 s on 16 vCPUs (AMD EPYC).", "r²SCAN single point with independent-particle optics, 2 runs (4 atoms, 450 k-points): 5 s (1 k-point for the optics, 7 empty bands) and 16 s (11 empty bands) on 4 vCPUs (AMD EPYC).", "Together these used 4.3 vCPU-minutes."]}}